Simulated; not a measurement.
{"formula": "Cu2ZnGeS4", "space_group": "I-42m", "property": "core-level binding energy in X-ray photoemission", "of": {"line": "Ge 3d5/2"}, "method": {"name": "HSE06 without the valence electrons' spin–orbit coupling, with a core electron taken out of one atom in a supercell of 64 atoms, and the valence electrons relaxed (ΔSCF)", "program": "dft", "known_error": "In our tests without moments, this calculation in HSE06 put 15 measured lines of elements past Ti too low by 0.4 to 2.8 eV, so only differences between one element's crystals should be set against measurements."}, "notes": ["The hole leaves the supercell charged. The DFT code adds 0.24 eV for its periodic images, with the electrons' permittivity of 7.8 to 8.7 that it gives in r²SCAN.", "Counted from the valence band's top, an energy tells as much of that top as of the atom's charge, and a spectrum that is counted from the Fermi level would lie higher.", "The energies are the calculation's own, with no measured line to set their scale. In the supercell, the DFT code's search for a lower state of the electrons was off. Satellites, vibrations and surfaces are left out.", "The remaining notes are on the crystal's structure and ground state.", "r²SCAN puts Cu's and Ag's filled d levels too high, so such a compound's gap is typically 0.6 to 1.1 eV too narrow, and can close."], "structure": {"cell": {"a": 5.28, "c": 10.627}, "sites": [["Cu", "4d", 0, 0.5, 0.25], ["Zn", "2a", 0, 0, 0], ["Ge", "2b", 0, 0, 0.5], ["S", "8i", 0.2422, 0.2422, 0.3731]], "relaxed_in": "r²SCAN", "starting_structure": "a calculated one from the Materials Project"}, "values": {"binding_energy_from_the_valence_band_top_eV": 30.17, "counted_from": "the valence band's top"}, "ground_state": {"method": "r²SCAN", "program": "dft", "energy_above_hull_meV_per_atom": 0, "magnetic_order": "none"}, "notes_on_the_results": {"notes": ["The same calculation in plain r²SCAN gives 31.42 eV. Part of that difference is the core's own, and alike in all of the element's crystals."]}, "run_times": {"this_property": ["HSE06 single point (8 atoms, 72 k-points): 13 s on 16 vCPUs (AMD EPYC).", "r²SCAN DFPT permittivity and Born charges with their ground state (8 atoms, 245 k-points, 245-point k-mesh for the density and further k-points of its own for the field's response): 31 s on 16 vCPUs (AMD EPYC).", "pydefect, image-charge correction: 2 s on 4 vCPUs (AMD EPYC).", "HSE06 ΔSCF core-level binding energy from a ground state and a spin-polarised core-hole run (64 atoms, 9 k-points): 30 min on 32 vCPUs (AMD EPYC).", "r²SCAN single point (8 atoms, 72 k-points): 5 s on 4 vCPUs (AMD EPYC).", "r²SCAN ΔSCF core-level binding energy from a ground state and a spin-polarised core-hole run (64 atoms, 9 k-points): 83 s on 16 vCPUs (AMD EPYC).", "Together these used 16 vCPU-hours."]}}